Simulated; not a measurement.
{"subject": "A step of wet etching: the Ga–Sb bond of GaCl₂(H₂O)–SbH₂, attacked in water by H₂O₂, as an oxidant, with 3 further water molecules", "context": "The cluster is a free molecule that stands for one site of GaSb, with no lattice to hold it. A metal starts with at most four neighbours here, fewer than it has in many solids, and so may react far more easily than its film. Its levels include its uptake of water, which is taken to be fast, so they aren't like for like with a nonmetal's. It can take up only the case's own few waters, which it shares with any second metal, so it may still have too few. The etchant is met in peroxide baths. Clusters and etchants are crossed systematically, so this needn't be a workable etch, and one step's rate isn't a film's etch rate.", "cluster_smiles": "[OH2]->[Ga:1]([Cl])([Cl])[SbH2:2]", "etchant_smiles": "[OH:3][OH:4]", "numbered_atoms": "1 is the centre, 2 leaves it, and 3 or an atom like it attacks, and parts from 4. Protons on N, O, S and halogens are free to move, so the names are of the starting forms.", "total_charge": 0, "method": {"search": "A learned potential (OrbMol-v2), with a correction for the solvent that we fitted to DFT, searched at random for the complexes, intermediates and saddles, with protons passing directly or by way of the other molecules. It kept only paths on which the named etchant breaks the named bond, though a water may bind the centre too, and which leave the cluster's other bonds whole. So an attack by another of the molecules, on another bond or on a capping group may be faster. Most of that search ran on a quicker network that we taught to copy the potential, which then refined the lowest. A second search tried more of the waters on each metal, and other ways of sharing them and their protons, at the minima and saddles of the likelier paths, and a third did so again at those that then seemed to decide the barrier. DFT converged those that seemed clearly lower, and ωB97M-V chose among them. B3LYP-D4 binds each of a metal's ligands about 10 kJ/mol more weakly than ωB97M-V. That, and its liking for H₃O⁺, were then allowed for in choosing those forms, the paths and the side wells. A further search sought only a 1,2-shift, in which the oxidant's O binds one end of the bond, and the other end moves on to it as the oxidant splits. All structures are closed shells, so no path by way of radicals, or of the solid's own electrons and holes, was searched.", "structures_and_vibrations": "B3LYP-D4 in PySCF, in a C-PCM continuum of water with SMD's radii (but at least 2 Å for metals), then converged the lowest candidates, followed each saddle downhill to both its ends by relaxations in short steps, and gave the vibrations, by differences of its forces. Its basis is def2-SVP on H to F, and def2-TZVP on heavier atoms without the main groups' f functions, with diffuse functions on N, chalcogens and halogens. Every structure, vibration and energy here is from DFT or beyond. ", "energies": "Final energies are single points by PySCF, in the def2-TZVPD basis with density fitting, in SMD's continuum of water at 25 °C, with SMD18's radii for Br and I and at least 2 Å for each metal. Elements past Kr have def2's scalar-relativistic core potentials, and there is no other relativity, no spin–orbit coupling and no counterpoise correction. The second continuum is C-PCM, with 1.2 times the van der Waals radii (1.32 Å for H, and at least 2.4 Å for metals) and no surface tensions. The values in a vacuum are on the same structures. There most ions with two or more negative charges don't bind their last electrons, which only the basis holds in. CCSD(T) is a composite estimate of its basis limit in a vacuum, with ωB97M-V's solvation energy added: Hartree–Fock in quadruple zeta, MP2's correlation extrapolated from triple and quadruple zeta (both by PySCF), and Psi4's DLPNO-CCSD(T) less its local MP2 in triple zeta, with its normal cut-offs, but for a tight one on pairs and looser ones on triples. The bases are jun-cc-pV(n+d)Z for H, B to F and Al to Cl, cc-pwCVnZ for the d block, and aug-cc-pwCVnZ less its highest diffuse shell for the heavier p block, with core potentials from Cu on. The d block's outer cores and the heavier p block's d shells are correlated, and other cores are frozen. On 14 small reactions of ours, the local approximation was 0.014 eV (0.6% of their mean size) from canonical CCSD(T) on average, and at most 0.04 eV (3%), and bound every complex a little too weakly.", "charges_and_bond_orders": "Charges, Wiberg's bond orders (both in intrinsic atomic orbitals) and frontier levels are ωB97M-V's in SMD. Atoms are numbered by their lines in that point's own structure, and angles are in degrees.", "free_energies": "A free energy adds to each method's energy the zero-point and thermal terms of a rigid rotor and harmonic oscillator, with Grimme's free-rotor entropy for soft modes, at 1 mol/L. Each state is the lowest arrangement that was found for it, with no symmetry number or entropy of conformers, so values are for one bond. Changes of conformer and of hydrogen bonds, the moves of protons away from an intermediate's centre or within the reactants' and products' complexes, and a metal's uptake of water are all taken to be fast.", "barriers_and_rates": "The barrier is the largest rise in free energy along the path, from the separate reactants, their complex, or any intermediate that is reached before that rise's top. B3LYP-D4, with estimated thermal terms, judges which minima off the path are so reached. But where such a minimum seemed deep enough to raise the barrier, and its way in lay within about 30 kJ/mol of that top, ωB97M-V at 25 °C settles it for all methods. Every method's barrier is along the path that is lowest by ωB97M-V, which needn't be its own lowest. Rates are Eyring's, with no tunnelling or recrossing. The continuum is that of pure water at 25 °C at every temperature, which is a rough stand-in for a hot or concentrated bath, and its own entropy is counted in the energy. Bringing molecules together costs a gas's entropy here, so a barrier from the separate reactants probably grows too fast with temperature, by roughly 15 kJ/mol in 100 K, and these rates give no reliable activation energy."}, "known_errors": "These calculations missed their check against measurements, in every method. On 31 measured rates of molecules in water, ωB97M-V's barriers are 13 kJ/mol (17%) off on average, which is over a hundredfold in rate. It orders 49 of 53 clearly different pairs of molecules' rates rightly, but its differences are about as far off as the measured ones are large. Against 19 etch rates of Si, Ge and their compounds, each taken as one site's barrier, it's 27 kJ/mol (30%) off, and orders only 16 of 21 clear pairs rightly, so it doesn't predict selectivities. Its 22 activation energies are 30 kJ/mol (51%) too low on average. No molecule tested an oxidation, fluoride's attack on Si, or any bond of Si or Ge but Si–O, and nothing tested HfO₂, ZrO₂, a low-k film or any III–V compound but AlN. For metals, ωB97M-V's barriers are 15 kJ/mol (29%) too low on average for eight exchanges on dissolved Al and Ga. Against nine etch rates of metals' oxides they are 44 (54%) too low, and order only 8 of 14 clear pairs rightly. In our oxidations by peroxides, ωB97M-V is on average 14 kJ/mol (about 12% of the barrier) above CCSD(T) at 100 highest saddles whose O–O is over 1.7 Å, by up to 49, but on average level with it at 292 shorter ones. So a barrier with a long O–O is probably too high, and its choice between two mechanisms with unlike O–O lengths is unreliable. The products' complex is the lowest oxidised form that was found, which may lie further steps beyond the last saddle. In our own tests, three new searches in place of the one, with an earlier and less thorough way of following them up, moved 102 barriers by 4 kJ/mol (6%) on average, 13 of them by over 10, and by at most 26. Converging and vibrating the structures again in a triple-zeta basis on every atom moved 21 smaller cases' barriers by 1.2 kJ/mol (1.4%) on average, and by at most 4. The forces leave out the grid's response. Adding it, on a finer grid, moved 34 structures' free energies by 0.3 kJ/mol on average (0.4% of a typical barrier), and by at most 3.", "separate_reactants": {"about": "The zero of every level is the cluster alone at 1 mol/L, and the etchant together with its waters at 1 mol/L, each in the continuum. Its metal has taken up no more water there, so the other levels include any that it then binds.", "cluster": {"centre": "Ga2", "centre's_charge": 0.66, "centre's_neighbours": [{"atoms": "Ga2–Sb5", "group": "SbH₂, which leaves", "length_ang": 2.623, "bond_order": 1.0, "charge": 0.21}, {"atoms": "Ga2–O1", "group": "OH₂", "length_ang": 2.065, "bond_order": 0.36, "charge": -0.68, "hydrogen_bonds_accepted": 0, "angle_from_the_leaving_atom": 108}, {"atoms": "Ga2–Cl3", "group": "Cl", "length_ang": 2.251, "bond_order": 0.79, "charge": -0.45, "hydrogen_bonds_accepted": 0, "angle_from_the_leaving_atom": 119}, {"atoms": "Ga2–Cl4", "group": "Cl", "length_ang": 2.245, "bond_order": 0.8, "charge": -0.45, "hydrogen_bonds_accepted": 0, "angle_from_the_leaving_atom": 121}], "highest_filled_eV": -8.748, "lowest_empty_eV": 0.422}, "etchant_with_its_waters": {"molecules": "H₂O₂ + 3 H₂O", "highest_filled_eV": -10.452}}, "mechanism": "oxidation in several steps", "lowest_path_found": [{"point": "the reactants' complex", "molecules": "GaSbH₄OCl₂ + H₂O₂ + 3 H₂O", "free_energy_at_25_C_kJ_per_mol": {"ωB97M-V": 8.0, "PBE0-D3(BJ)": 1.3, "r²SCAN-D4": 0.7, "LC-ωPBE-D3(BJ)": 6.1, "ωB97M-V in C-PCM": 11.2}, "energy_without_thermal_terms_by_ωB97M-V_kJ_per_mol": -52.7, "centre": "Ga2", "centre's_charge": 0.65, "centre's_neighbours": [{"atoms": "Ga2–Sb5", "group": "SbH₂, which leaves", "length_ang": 2.623, "bond_order": 1.0, "charge": 0.2}, {"atoms": "Ga2–O1", "group": "OH₂", "length_ang": 1.983, "bond_order": 0.44, "charge": -0.71, "hydrogen_bonds_accepted": 0, "angle_from_the_leaving_atom": 109}, {"atoms": "Ga2–Cl3", "group": "Cl", "length_ang": 2.245, "bond_order": 0.81, "charge": -0.44, "hydrogen_bonds_accepted": 0, "angle_from_the_leaving_atom": 124}, {"atoms": "Ga2–Cl4", "group": "Cl", "length_ang": 2.301, "bond_order": 0.7, "charge": -0.44, "hydrogen_bonds_accepted": 2, "angle_from_the_leaving_atom": 115}], "imaginary_modes_counted_as_real_per_cm": ["20i"]}, {"point": "saddle 1", "what": "Between the two ends of its descents, Sb5–O6 forms, O6–O7 breaks, H12 moves from O1 to O8, H17 moves from O8 to O10, H20 moves from O9 to O7 and H21 moves from O10 to O9.", "unstable_mode_per_cm": "509i", "that_mode_mostly_changes": ["O6–O7", "Sb5–O6"], "free_energy_at_25_C_kJ_per_mol": {"ωB97M-V": 111.2, "PBE0-D3(BJ)": 81.6, "r²SCAN-D4": 48.8, "LC-ωPBE-D3(BJ)": 125.0, "ωB97M-V in C-PCM": 107.5}, "energy_without_thermal_terms_by_ωB97M-V_kJ_per_mol": 61.2, "centre": "Ga2", "centre's_charge": 0.67, "centre's_neighbours": [{"atoms": "Ga2–Sb5", "group": "SbH₂(O), which leaves", "length_ang": 2.635, "bond_order": 0.92, "charge": 0.37}, {"atoms": "Ga2–O1", "group": "OH₂", "length_ang": 1.992, "bond_order": 0.42, "charge": -0.71, "hydrogen_bonds_accepted": 0, "angle_from_the_leaving_atom": 105}, {"atoms": "Ga2–Cl3", "group": "Cl", "length_ang": 2.239, "bond_order": 0.8, "charge": -0.44, "hydrogen_bonds_accepted": 0, "angle_from_the_leaving_atom": 120}, {"atoms": "Ga2–Cl4", "group": "Cl", "length_ang": 2.244, "bond_order": 0.79, "charge": -0.45, "hydrogen_bonds_accepted": 0, "angle_from_the_leaving_atom": 118}], "other_changing_bonds": [{"atoms": "O1–H12", "length_ang": 1.029, "bond_order": 0.64}, {"atoms": "Sb5–O6", "length_ang": 2.506, "bond_order": 0.29}, {"atoms": "O6–O7", "length_ang": 1.734, "bond_order": 0.73}, {"atoms": "O8–H12", "length_ang": 1.532, "bond_order": 0.19}]}, {"point": "intermediate 1", "what": "an intermediate with the bond whole, and no new group other than water on the metal, after the oxidant has split", "molecules": "GaSbH₄O₂Cl₂ + 4 H₂O", "free_energy_at_25_C_kJ_per_mol": {"ωB97M-V": -260.3, "PBE0-D3(BJ)": -262.0, "r²SCAN-D4": -268.5, "LC-ωPBE-D3(BJ)": -277.9, "ωB97M-V in C-PCM": -232.8}, "energy_without_thermal_terms_by_ωB97M-V_kJ_per_mol": -326.3, "centre": "Ga2", "centre's_charge": 0.8, "centre's_neighbours": [{"atoms": "Ga2–Sb5", "group": "SbH₂(O), which leaves", "length_ang": 2.707, "bond_order": 0.69, "charge": 1.13}, {"atoms": "Ga2–O1", "group": "OH", "length_ang": 1.831, "bond_order": 0.68, "charge": -0.89, "hydrogen_bonds_accepted": 1, "angle_from_the_leaving_atom": 108}, {"atoms": "Ga2–Cl3", "group": "Cl", "length_ang": 2.229, "bond_order": 0.8, "charge": -0.41, "hydrogen_bonds_accepted": 1, "angle_from_the_leaving_atom": 106}, {"atoms": "Ga2–Cl4", "group": "Cl", "length_ang": 2.21, "bond_order": 0.84, "charge": -0.41, "hydrogen_bonds_accepted": 0, "angle_from_the_leaving_atom": 109}]}, {"point": "saddle 2", "what": "Between the two ends of its descents, Ga2–O10 forms and Ga2–Sb5 breaks.", "unstable_mode_per_cm": "82i", "that_mode_mostly_changes": ["Ga2–O10"], "free_energy_at_25_C_kJ_per_mol": {"ωB97M-V": -252.4, "PBE0-D3(BJ)": -247.6, "r²SCAN-D4": -256.8, "LC-ωPBE-D3(BJ)": -265.8, "ωB97M-V in C-PCM": -237.0}, "energy_without_thermal_terms_by_ωB97M-V_kJ_per_mol": -310.6, "centre": "Ga2", "centre's_charge": 0.8, "centre's_neighbours": [{"atoms": "Ga2–Sb5", "group": "SbH₂(O), which leaves", "length_ang": 2.765, "bond_order": 0.65, "charge": 1.11}, {"atoms": "Ga2–O1", "group": "OH", "length_ang": 1.835, "bond_order": 0.68, "charge": -0.88, "hydrogen_bonds_accepted": 1, "angle_from_the_leaving_atom": 98}, {"atoms": "Ga2–Cl3", "group": "Cl", "length_ang": 2.213, "bond_order": 0.82, "charge": -0.41, "hydrogen_bonds_accepted": 0, "angle_from_the_leaving_atom": 101}, {"atoms": "Ga2–Cl4", "group": "Cl", "length_ang": 2.216, "bond_order": 0.81, "charge": -0.42, "hydrogen_bonds_accepted": 0, "angle_from_the_leaving_atom": 102}, {"atoms": "Ga2–O10", "group": "OH₂", "length_ang": 2.967, "bond_order": 0.09, "charge": -0.79, "hydrogen_bonds_accepted": 0, "angle_from_the_leaving_atom": 176}]}, {"point": "the products' complex", "molecules": "GaSbH₄O₂Cl₂ + 4 H₂O", "free_energy_at_25_C_kJ_per_mol": {"ωB97M-V": -337.1, "PBE0-D3(BJ)": -331.0, "r²SCAN-D4": -347.0, "LC-ωPBE-D3(BJ)": -346.0, "ωB97M-V in C-PCM": -332.9}, "energy_without_thermal_terms_by_ωB97M-V_kJ_per_mol": -395.1, "centre": "Ga2", "centre's_charge": 1.03, "centre's_neighbours": [{"atoms": "Ga2–Sb5", "group": "SbH₂(O), which leaves", "length_ang": 3.462, "bond_order": 0.04, "charge": 0.84}, {"atoms": "Ga2–Cl3", "group": "Cl", "length_ang": 2.208, "bond_order": 0.83, "charge": -0.42, "hydrogen_bonds_accepted": 0}, {"atoms": "Ga2–Cl4", "group": "Cl", "length_ang": 2.208, "bond_order": 0.83, "charge": -0.42, "hydrogen_bonds_accepted": 0}, {"atoms": "Ga2–O6", "group": "O(Sb)", "length_ang": 1.831, "bond_order": 0.66, "charge": -0.94, "hydrogen_bonds_accepted": 2}, {"atoms": "Ga2–O7", "group": "OH₂", "length_ang": 1.928, "bond_order": 0.48, "charge": -0.72, "hydrogen_bonds_accepted": 0}]}], "barrier": {"at_25_C_kJ_per_mol": {"ωB97M-V": 111.2, "PBE0-D3(BJ)": 81.6, "r²SCAN-D4": 48.8, "LC-ωPBE-D3(BJ)": 125.0, "ωB97M-V in C-PCM": 107.5}, "range_over_the_methods_kJ_per_mol": 76.2, "that_range_as_percent_of_ωB97M-V's_barrier": 69, "by_ωB97M-V_it_runs": "from the separate reactants to saddle 1", "its_parts_by_ωB97M-V_kJ_per_mol": {"energy_in_a_vacuum": -9.8, "the_continuum": 71.0, "zero_point_energy": -2.6, "thermal_enthalpy": 0.3, "minus_T_times_entropy": 52.3}, "the_same_rise_by_the_structures'_B3LYP-D4_kJ_per_mol": 71.6}, "rates": [{"celsius": 25, "barrier_by_ωB97M-V_kJ_per_mol": 111.2, "log10_of_the_rate_per_second_with_1_mol_per_L_of_etchant": {"ωB97M-V": -6.7, "PBE0-D3(BJ)": -1.5, "r²SCAN-D4": 4.2, "LC-ωPBE-D3(BJ)": -9.1, "ωB97M-V in C-PCM": -6.0}}, {"celsius": 80, "barrier_by_ωB97M-V_kJ_per_mol": 121.6, "log10_of_the_rate_per_second_with_1_mol_per_L_of_etchant": {"ωB97M-V": -5.1, "PBE0-D3(BJ)": -0.7, "r²SCAN-D4": 4.1, "LC-ωPBE-D3(BJ)": -7.2, "ωB97M-V in C-PCM": -4.6}}], "another_path": {"mechanism": "oxidation in one step", "points": ["the reactants' complex", {"point": "saddle 3", "what": "Between the two ends of its descents, Ga2–O6 forms, Sb5–O6 forms, Ga2–Sb5 breaks, O6–O7 breaks, H12 moves from O1 to O10 and H22 moves from O10 to O7.", "unstable_mode_per_cm": "497i", "that_mode_mostly_changes": ["O6–O7", "Sb5–O6"], "free_energy_at_25_C_kJ_per_mol": {"ωB97M-V": 115.8, "PBE0-D3(BJ)": 87.6, "r²SCAN-D4": 40.1, "LC-ωPBE-D3(BJ)": 137.8, "ωB97M-V in C-PCM": 108.7}, "energy_without_thermal_terms_by_ωB97M-V_kJ_per_mol": 60.1, "centre": "Ga2", "centre's_charge": 0.73, "centre's_neighbours": [{"atoms": "Ga2–Sb5", "group": "SbH₂, which leaves", "length_ang": 2.783, "bond_order": 0.71, "charge": 0.23}, {"atoms": "Ga2–O1", "group": "OH₂", "length_ang": 1.976, "bond_order": 0.43, "charge": -0.71, "hydrogen_bonds_accepted": 0, "angle_from_the_leaving_atom": 122}, {"atoms": "Ga2–Cl3", "group": "Cl", "length_ang": 2.244, "bond_order": 0.79, "charge": -0.45, "hydrogen_bonds_accepted": 0, "angle_from_the_leaving_atom": 131}, {"atoms": "Ga2–Cl4", "group": "Cl", "length_ang": 2.318, "bond_order": 0.67, "charge": -0.5, "hydrogen_bonds_accepted": 0, "angle_from_the_leaving_atom": 90}, {"atoms": "Ga2–O6", "group": "OH(O)", "length_ang": 2.064, "bond_order": 0.37, "charge": -0.44, "hydrogen_bonds_accepted": 0, "angle_from_the_leaving_atom": 73}], "other_changing_bonds": [{"atoms": "Sb5–O6", "length_ang": 2.936, "bond_order": 0.18}, {"atoms": "O6–O7", "length_ang": 1.747, "bond_order": 0.71}]}, "the products' complex"], "barrier_at_25_C_kJ_per_mol": {"ωB97M-V": 115.8, "PBE0-D3(BJ)": 87.6, "r²SCAN-D4": 40.1, "LC-ωPBE-D3(BJ)": 137.8, "ωB97M-V in C-PCM": 108.7}}, "a_third_path": {"mechanism": "oxidation in several steps", "points": ["the reactants' complex", {"point": "saddle 4", "what": "Between the two ends of its descents, Ga2–O6 forms, Ga2–O1 breaks and H15 moves from O6 to O8.", "unstable_mode_per_cm": "25i", "that_mode_mostly_changes": ["Ga2–O6", "O1–Ga2", "O8–H15"], "free_energy_at_25_C_kJ_per_mol": {"ωB97M-V": 62.1, "PBE0-D3(BJ)": 60.2, "r²SCAN-D4": 51.1, "LC-ωPBE-D3(BJ)": 68.6, "ωB97M-V in C-PCM": 58.3}, "energy_without_thermal_terms_by_ωB97M-V_kJ_per_mol": 1.1, "centre": "Ga2", "centre's_charge": 0.64, "centre's_neighbours": [{"atoms": "Ga2–Sb5", "group": "SbH₂, which leaves", "length_ang": 2.636, "bond_order": 0.98, "charge": 0.19}, {"atoms": "Ga2–O1", "group": "OH₂", "length_ang": 2.205, "bond_order": 0.28, "charge": -0.67, "hydrogen_bonds_accepted": 1, "angle_from_the_leaving_atom": 105}, {"atoms": "Ga2–Cl3", "group": "Cl", "length_ang": 2.298, "bond_order": 0.74, "charge": -0.48, "hydrogen_bonds_accepted": 0, "angle_from_the_leaving_atom": 116}, {"atoms": "Ga2–Cl4", "group": "Cl", "length_ang": 2.334, "bond_order": 0.69, "charge": -0.47, "hydrogen_bonds_accepted": 1, "angle_from_the_leaving_atom": 113}, {"atoms": "Ga2–O6", "group": "OH(O)", "length_ang": 2.212, "bond_order": 0.3, "charge": -0.37, "hydrogen_bonds_accepted": 0, "angle_from_the_leaving_atom": 101}], "other_changing_bonds": [{"atoms": "O6–H15", "length_ang": 1.055, "bond_order": 0.6}, {"atoms": "O8–H15", "length_ang": 1.463, "bond_order": 0.23}], "other_imaginary_modes_counted_as_real_per_cm": ["69i"]}, {"point": "intermediate 2", "what": "an intermediate with the bond whole, and a new group other than water on the metal", "molecules": "GaSbH₃O₂Cl₂⁻ + H₃O⁺ + 3 H₂O", "free_energy_at_25_C_kJ_per_mol": {"ωB97M-V": 26.9, "PBE0-D3(BJ)": 15.6, "r²SCAN-D4": 10.7, "LC-ωPBE-D3(BJ)": 21.3, "ωB97M-V in C-PCM": 34.5}, "energy_without_thermal_terms_by_ωB97M-V_kJ_per_mol": -32.7, "centre": "Ga2", "centre's_charge": 0.63, "centre's_neighbours": [{"atoms": "Ga2–Sb5", "group": "SbH₂, which leaves", "length_ang": 2.631, "bond_order": 0.98, "charge": 0.16}, {"atoms": "Ga2–Cl3", "group": "Cl", "length_ang": 2.254, "bond_order": 0.79, "charge": -0.45, "hydrogen_bonds_accepted": 0, "angle_from_the_leaving_atom": 122}, {"atoms": "Ga2–Cl4", "group": "Cl", "length_ang": 2.285, "bond_order": 0.73, "charge": -0.45, "hydrogen_bonds_accepted": 1, "angle_from_the_leaving_atom": 115}, {"atoms": "Ga2–O7", "group": "O(O)", "length_ang": 1.95, "bond_order": 0.48, "charge": -0.48, "hydrogen_bonds_accepted": 2, "angle_from_the_leaving_atom": 106}]}, {"point": "saddle 5", "what": "Between the two ends of its descents, Ga2–O7 forms, Sb5–O6 forms, Ga2–Sb5 breaks and O6–O7 breaks.", "unstable_mode_per_cm": "503i", "that_mode_mostly_changes": ["O6–O7", "Sb5–O6"], "free_energy_at_25_C_kJ_per_mol": {"ωB97M-V": 116.0, "PBE0-D3(BJ)": 88.1, "r²SCAN-D4": 44.4, "LC-ωPBE-D3(BJ)": 135.0, "ωB97M-V in C-PCM": 120.3}, "energy_without_thermal_terms_by_ωB97M-V_kJ_per_mol": 64.6, "centre": "Ga2", "centre's_charge": 0.7, "centre's_neighbours": [{"atoms": "Ga2–Sb5", "group": "SbH₂, which leaves", "length_ang": 2.678, "bond_order": 0.79, "charge": 0.28}, {"atoms": "Ga2–Cl3", "group": "Cl", "length_ang": 2.231, "bond_order": 0.8, "charge": -0.42, "hydrogen_bonds_accepted": 0, "angle_from_the_leaving_atom": 118}, {"atoms": "Ga2–Cl4", "group": "Cl", "length_ang": 2.22, "bond_order": 0.83, "charge": -0.42, "hydrogen_bonds_accepted": 0, "angle_from_the_leaving_atom": 118}, {"atoms": "Ga2–O6", "group": "O(O)", "length_ang": 1.864, "bond_order": 0.58, "charge": -0.49, "hydrogen_bonds_accepted": 2, "angle_from_the_leaving_atom": 84}, {"atoms": "Ga2–O7", "group": "OH₂(O)", "length_ang": 3.086, "bond_order": 0.04, "charge": -0.42, "hydrogen_bonds_accepted": 0, "angle_from_the_leaving_atom": 115}], "other_changing_bonds": [{"atoms": "Sb5–O6", "length_ang": 3.097, "bond_order": 0.21}, {"atoms": "O6–O7", "length_ang": 1.76, "bond_order": 0.68}]}, "the products' complex"], "barrier_at_25_C_kJ_per_mol": {"ωB97M-V": 116.0, "PBE0-D3(BJ)": 88.1, "r²SCAN-D4": 51.1, "LC-ωPBE-D3(BJ)": 135.0, "ωB97M-V in C-PCM": 120.3}}, "net_reaction": {"about": "That bond's reaction with the neutral reagent, between separate molecules in the continuum with no explicit water, each at 1 mol/L but for water, which is pure. The form of [OH2]->[Ga]([Cl])([Cl])[O][SbH2] that is used has OH(Ga) and OH(Ga)(Sb) in place of the named form's O(Ga)(Sb) and OH₂(Ga), since none was found that is clearly lower by ωB97M-V. The path's own products may differ from these, as by taking up water. Against eight measured equilibria, ωB97M-V's net reactions are 28 kJ/mol (109%) too favourable for the four in which HF replaces a borate's OH, and 6 (47%) off on average for the rest.", "smiles": "OO + [OH2]->[Ga]([Cl])([Cl])[SbH2] >> O + [OH2]->[Ga]([Cl])([Cl])[O][SbH2]", "free_energy_at_25_C_kJ_per_mol": {"ωB97M-V": -343.7, "PBE0-D3(BJ)": -324.7, "r²SCAN-D4": -336.7, "LC-ωPBE-D3(BJ)": -348.2, "CCSD(T)": -353.5, "ωB97M-V in C-PCM": -326.6}, "energy_without_thermal_terms_by_ωB97M-V_kJ_per_mol": -354.0}, "other_saddles_or_held_points": {"about": "These are the structures' own B3LYP-D4 energies, with no thermal terms, above the reactants' complex. None is on the paths above.", "list": [{"between": ["intermediate 1", "an intermediate with the bond whole, and no new group other than water on the metal, after the oxidant has split"], "is_a_saddle": true, "energy_kJ_per_mol": -214.2, "changing_bonds_ang": ["O–H 1.09", "O–H 1.21", "O–H 1.38", "O–H 1.22"]}, {"between": ["the reactants' complex", "an intermediate with the bond whole, and no new group other than water on the metal, after the oxidant has split"], "is_a_saddle": true, "energy_kJ_per_mol": 80.1, "changing_bonds_ang": ["Sb–O 2.50", "O–O 1.77"]}]}, "starts_in_the_search": 13242, "doubts": ["Some of these results are doubtful; see the notes after them."], "series": ["GaCl₂(H₂O) bound to an element of group V, in which what changes is the group that leaves", "GaCl₂(H₂O)–SbH₂ with each etchant"], "structures_ang": {"the separate cluster": ["O -0.342 0.599 1.341", "Ga -0.370 -0.819 -0.159", "Cl 0.572 -2.568 0.899", "Cl -2.586 -1.185 -0.148", "Sb 0.808 0.188 -2.275", "H 0.518 1.045 1.445", "H -0.618 0.324 2.235", "H -0.066 1.654 -2.063", "H 2.084 0.763 -1.275"], "the reactants' complex": ["O 0.401 0.437 1.215", "Ga 1.846 -0.149 -0.009", "Cl 3.067 -1.366 1.429", "Cl 0.759 -1.694 -1.323", "Sb 2.761 1.944 -1.299", "O -1.443 1.677 -0.224", "O -2.743 1.063 -0.141", "O -0.758 -1.466 2.684", "O -0.650 1.003 -2.683", "O -2.159 -1.524 0.252", "H -0.341 0.905 0.725", "H -0.014 -0.263 1.796", "H 3.346 0.929 -2.557", "H 4.267 1.852 -0.475", "H -1.155 1.488 -1.166", "H -2.530 0.097 0.026", "H -1.153 -1.195 3.528", "H -0.186 -2.222 2.895", "H 0.054 1.592 -3.001", "H -0.198 0.157 -2.502", "H -1.388 -1.674 -0.325", "H -1.785 -1.591 1.156"], "saddle 1": ["O -1.638 -2.764 0.249", "Ga -0.933 -2.509 2.093", "Cl -0.301 -4.603 2.570", "Cl -2.790 -2.055 3.270", "Sb 0.868 -0.598 1.862", "O 1.715 1.330 0.506", "O 2.364 2.708 -0.324", "O -2.065 -0.564 -0.989", "O 0.581 3.121 -2.328", "O 0.318 0.489 -1.761", "H -2.419 -3.336 0.156", "H -1.830 -1.886 -0.252", "H 0.606 0.133 3.383", "H 2.226 -1.496 2.383", "H 1.246 0.980 -0.299", "H 2.241 3.333 0.411", "H -1.208 -0.156 -1.281", "H -2.465 0.083 -0.387", "H 1.064 3.384 -3.126", "H 1.265 3.082 -1.608", "H 0.332 1.397 -2.158", "H 0.822 -0.075 -2.368"], "intermediate 1": ["O 1.610 0.077 1.341", "Ga 1.904 1.284 -0.004", "Cl 3.197 0.497 -1.641", "Cl 2.759 3.138 0.846", "Sb -0.483 1.867 -1.140", "O -1.434 0.161 -1.543", "O 0.552 -1.593 -2.386", "O -1.893 -1.065 0.845", "O 0.579 -2.297 0.333", "O -0.746 0.734 2.511", "H 0.163 0.531 2.164", "H 1.318 -0.797 0.979", "H -0.564 2.507 -2.693", "H -1.664 2.723 -0.295", "H 1.341 -1.029 -2.447", "H -0.183 -0.965 -2.187", "H -1.663 -0.297 -0.689", "H -1.597 -0.417 1.538", "H 0.639 -2.152 -0.639", "H -0.343 -2.035 0.546", "H -0.721 0.499 3.451", "H -2.773 -1.372 1.110"], "saddle 2": ["O 0.364 0.986 -0.721", "Ga 1.526 0.533 0.625", "Cl 3.493 1.542 0.693", "Cl 1.556 -1.573 1.315", "Sb 0.214 1.793 2.707", "O -1.736 1.374 2.708", "O -1.858 -2.050 -0.859", "O -2.142 0.522 0.123", "O 0.142 -1.191 -2.507", "O 2.761 -0.825 -1.706", "H -1.239 0.785 -0.215", "H 0.356 0.319 -1.442", "H 0.518 1.393 4.318", "H 0.150 3.481 2.806", "H -1.523 -2.608 -0.140", "H -2.043 -1.176 -0.439", "H -2.778 1.056 -0.376", "H -1.979 1.063 1.799", "H -0.587 -1.588 -1.964", "H -0.198 -1.121 -3.411", "H 1.887 -1.108 -2.051", "H 3.119 -1.608 -1.263"], "the products' complex": ["O -2.145 -0.114 -1.075", "Ga 1.159 -1.208 0.256", "Cl 2.785 -1.112 1.746", "Cl 1.186 -3.100 -0.881", "Sb -1.543 -1.875 2.316", "O -0.483 -0.785 0.946", "O 1.598 0.158 -1.033", "O -0.492 1.810 1.666", "O -0.193 0.213 -2.902", "O 1.560 2.499 0.063", "H -2.710 -0.885 -1.237", "H -1.556 -0.380 -0.317", "H -0.142 -2.496 3.108", "H -1.616 -3.286 1.325", "H -0.994 0.116 -2.318", "H 0.935 0.210 -1.806", "H 2.341 2.685 0.607", "H -1.334 2.185 1.367", "H -0.529 0.848 1.411", "H -0.282 1.081 -3.326", "H 0.814 2.346 0.706", "H 1.640 1.091 -0.621"], "saddle 3": ["O -1.501 -0.767 -0.043", "Ga -0.955 0.702 -1.246", "Cl -0.927 -0.196 -3.302", "Cl -3.040 1.713 -1.218", "Sb 0.180 3.053 -0.285", "O 1.059 0.337 -0.972", "O 1.998 -1.108 -1.256", "O 1.453 0.195 1.630", "O -1.228 0.261 2.415", "O 0.180 -2.740 -0.167", "H -1.493 -0.453 0.903", "H -0.881 -1.572 -0.082", "H 1.883 2.890 -0.422", "H 0.076 3.633 -1.901", "H 1.237 0.305 0.029", "H 1.912 -1.072 -2.225", "H 0.544 0.197 2.007", "H 1.823 -0.670 1.863", "H -1.586 1.162 2.481", "H -1.547 -0.203 3.206", "H -0.091 -3.433 -0.789", "H 0.904 -2.233 -0.628"], "saddle 4": ["O -1.036 0.717 1.376", "Ga -1.209 -1.140 0.200", "Cl -0.634 -2.148 2.183", "Cl 0.166 -2.477 -1.130", "Sb -3.753 -1.282 -0.477", "O -0.462 0.389 -1.213", "O -1.134 1.663 -1.103", "O 1.930 1.057 -0.806", "O 3.167 -1.283 -1.521", "O 1.702 1.127 1.923", "H -1.274 1.442 0.757", "H -1.675 0.748 2.108", "H -4.180 -0.178 0.771", "H -3.573 0.008 -1.604", "H 0.546 0.665 -1.067", "H -1.997 1.457 -1.514", "H 1.966 1.101 0.183", "H 2.477 0.271 -1.052", "H 3.797 -1.628 -0.869", "H 2.348 -1.797 -1.372", "H 2.087 0.344 2.344", "H 0.739 0.944 1.883"], "intermediate 2": ["O -1.575 -2.311 0.071", "Ga 0.948 1.544 -0.569", "Cl 0.545 3.561 -1.490", "Cl 2.692 1.883 0.869", "Sb 1.105 -0.641 -2.025", "O -0.821 2.366 1.543", "O -0.568 1.275 0.628", "O -0.297 -0.948 1.823", "O 2.270 -1.281 1.646", "O -2.500 0.042 -0.952", "H -0.942 -2.684 -0.563", "H -1.968 -1.524 -0.394", "H 2.314 0.074 -3.021", "H -0.139 -0.074 -3.070", "H -1.560 2.831 1.109", "H 2.572 -0.369 1.460", "H -0.774 -1.576 1.158", "H -0.421 -0.005 1.415", "H 0.705 -1.136 1.767", "H 2.464 -1.771 0.829", "H -2.136 0.145 -1.846", "H -1.914 0.598 -0.389"], "saddle 5": ["O -2.375 -0.268 -1.225", "Ga 1.145 -2.054 0.649", "Cl 2.867 -1.377 1.895", "Cl 1.898 -3.569 -0.788", "Sb -1.183 -2.518 1.891", "O 0.206 -0.664 -0.164", "O 1.101 0.331 -1.308", "O -0.215 1.545 1.515", "O -0.867 1.717 -2.258", "O 2.304 1.755 0.511", "H -2.635 -0.966 -1.846", "H -1.545 -0.592 -0.809", "H -2.077 -2.826 0.465", "H -1.732 -0.904 2.002", "H -1.018 2.539 -1.766", "H 0.344 0.920 -1.667", "H 1.482 1.829 1.057", "H -0.391 1.295 2.434", "H -0.207 0.695 1.018", "H -1.579 1.094 -1.960", "H 2.857 1.118 0.994", "H 1.619 0.902 -0.639"]}, "notes_on_the_results": {"doubts": ["For saddle 4: the surface is so flat that the vibrations don't confirm it as a saddle.", "The structures' own method gives a barrier 40 kJ/mol lower, so ωB97M-V's own saddle may lie elsewhere."]}, "run_times": ["search by a learned potential (OrbMol-v2) plus a model of solvation, 7 runs (10 to 22 atoms): 69 to 1,690 s each on 16 vCPUs (AMD EPYC, Intel Xeon).", "convergence of saddles, with the descents to their ends, by B3LYP-D4 in C-PCM water, in PySCF, 9 runs (22 atoms): 325 to 1,317 s each on 8 vCPUs (AMD EPYC, Intel Xeon).", "relaxation of the lowest candidates by B3LYP-D4 in C-PCM water, in PySCF, 5 runs (22 atoms): 94 to 794 s each on 8 vCPUs (AMD EPYC, Intel Xeon).", "search by a learned potential (OrbMol-v2) plus a model of solvation, 2 runs (22 atoms): 259 to 278 s each on 32 vCPUs (AMD EPYC).", "vibrations by B3LYP-D4 in C-PCM water, in PySCF, 12 runs (10 to 22 atoms): 107 to 1,096 s each on 16 vCPUs (AMD EPYC, Intel Xeon).", "def2-TZVPD single points in PySCF, in four functionals in SMD water, and in ωB97M-V also in C-PCM and a vacuum, 18 runs (3 to 22 atoms): 18 to 1,077 s each on 4 vCPUs (AMD EPYC, Intel Xeon).", "search by a learned potential (OrbMol-v2) plus a model of solvation, 4 runs (3 to 10 atoms): 10 to 255 s each on 4 vCPUs (AMD EPYC).", "relaxation of the lowest candidates by B3LYP-D4 in C-PCM water, in PySCF, 5 runs (3 to 13 atoms): 17 to 251 s each on 4 vCPUs (AMD EPYC).", "vibrations by B3LYP-D4 in C-PCM water, in PySCF, 4 runs (3 to 13 atoms): 7 to 282 s each on 4 vCPUs (AMD EPYC, Intel Xeon)."]}